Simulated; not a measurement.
{"formula": "C12H14O2", "space_group": "P-1", "property": "relaxed structure and formation energy", "method": {"name": "r²SCAN+rVV10", "program": "dft", "known_error": "On molecular and organic crystals with hydrogen in our tests, none with a Hubbard U, it put 14 formation energies 0.1 eV per atom below their measured enthalpies, and made volumes 5% too small, on average. Its competing phases and elements may have used any of our builds. Put on one zero, their energies agreed within 0.13 meV per atom in nine of ten, but about one magnetic run in fifty ended in another state."}, "notes": ["The hull is built from a list of measured and predicted phases of these elements, in the same method. Most of those were relaxed by a learned potential and then loosely by DFT, which in a few left the potential's cell as it was.", "The formation energy leaves out zero-point energy, which matters with so much hydrogen.", "The cohesive energy is relative to free atoms, and not to free molecules.", "An organic compound can lie far above the hull and still keep, since its bonds change only over high barriers.", "The groups are judged by their atoms' distances, and leave out bonds to metals.", "A label such as C1 counts that element's sites, in the structure's order.", "The formation energy is relative to graphite, H₂ molecules and O₂ molecules.", "Our list of phases has no other structure of this formula, so none was compared.", "In a crystal of molecules, the gap in r²SCAN+rVV10 was typically 35 to 45% narrower than by G₀W₀ in our tests."], "structure": {"cell": {"a": 5.523, "b": 7.9, "c": 11.735, "alpha": 102.84, "beta": 101.51, "gamma": 98.99}, "sites": [["C", "2i", 0.0538, 0.0258, 0.3411], ["C", "2i", 0.0576, 0.2705, 0.0735], ["C", "2i", 0.0487, 0.2004, 0.3986], ["C", "2i", 0.1517, 0.7232, 0.6441], ["C", "2i", 0.1444, 0.0728, 0.7549], ["C", "2i", 0.1641, 0.6415, 0.9489], ["C", "2i", 0.3484, 0.8233, 0.7387], ["C", "2i", 0.3523, 0.0007, 0.7956], ["C", "2i", 0.3899, 0.7307, 0.044], ["C", "2i", 0.4288, 0.2336, 0.5507], ["C", "2i", 0.4249, 0.6253, 0.3372], ["C", "2i", 0.4295, 0.9009, 0.1091], ["H", "2i", -0.0321, 0.8063, 0.8612], ["H", "2i", 0.0793, 0.1821, -0.0077], ["H", "2i", 0.1512, 0.5868, 0.6006], ["H", "2i", 0.1386, 0.2085, 0.7969], ["H", "2i", 0.2105, 0.9666, 0.3713], ["H", "2i", 0.2283, 0.3737, 0.1126], ["H", "2i", 0.2644, 0.668, 0.2897], ["H", "2i", 0.2846, 0.9761, 0.09], ["H", "2i", 0.3481, 0.112, 0.5719], ["H", "2i", 0.3518, 0.5044, 0.3607], ["H", "2i", 0.5048, 0.7641, 0.7702], ["H", "2i", 0.4537, 0.4051, 0.7243], ["H", "2i", 0.4692, 0.3493, 0.9413], ["H", "2i", 0.4542, 0.7986, 0.5128], ["O", "2i", 0.1541, 0.4926, 0.885], ["O", "2i", 0.2258, 0.3052, 0.4952]], "relaxed_in": "r²SCAN+rVV10", "before_relaxation": {"source": "a measured one from the Crystallography Open Database", "space_group": "P-1", "cell": {"a": 5.763, "b": 8.222, "c": 12.091, "alpha": 105.54, "beta": 102.54, "gamma": 97.43}, "sites": [["C", "2i", 0.037, 0.0231, 0.3393], ["C", "2i", 0.0374, 0.2676, 0.0778], ["C", "2i", 0.0377, 0.1938, 0.3967], ["C", "2i", 0.1551, 0.7337, 0.6429], ["C", "2i", 0.1583, 0.0735, 0.7546], ["C", "2i", 0.1715, 0.6453, 0.9482], ["C", "2i", 0.3476, 0.831, 0.736], ["C", "2i", 0.3558, 0.0035, 0.7938], ["C", "2i", 0.3895, 0.7352, 0.0446], ["C", "2i", 0.4134, 0.2306, 0.543], ["C", "2i", 0.4297, 0.6267, 0.3508], ["C", "2i", 0.4308, 0.8986, 0.1094], ["H", "2i", 0.0054, 0.8181, 0.8857], ["H", "2i", 0.0756, 0.2137, 0.005], ["H", "2i", 0.1543, 0.6186, 0.6063], ["H", "2i", 0.1573, 0.1878, 0.7924], ["H", "2i", 0.1675, 0.9737, 0.3639], ["H", "2i", 0.1759, 0.3514, 0.1308], ["H", "2i", 0.2931, 0.6671, 0.314], ["H", "2i", 0.3093, 0.9588, 0.0912], ["H", "2i", 0.3529, 0.1336, 0.5671], ["H", "2i", 0.3734, 0.5309, 0.3758], ["H", "2i", 0.4761, 0.7803, 0.7611], ["H", "2i", 0.4777, 0.4089, 0.7053], ["H", "2i", 0.4918, 0.3277, 0.9383], ["H", "2i", 0.4945, 0.808, 0.514], ["O", "2i", 0.161, 0.4982, 0.8886], ["O", "2i", 0.2169, 0.2994, 0.4914]]}}, "values": {"formation_energy_eV_per_atom": -0.175, "energy_above_hull_meV_per_atom": 168, "cohesive_energy_eV_per_atom": 4.85, "band_gap_eV": 2.47, "gap_is_direct": false, "least_direct_gap_eV": 2.55, "density_g_per_cm3": 1.32, "volume_Å3_per_atom": 8.54, "magnetic_order": "none", "covalent_groups_of_non_metals_per_formula_unit": {"C12H14O2": 1}, "dimensions_of_bonding": 0, "is_polar": false, "nearest_neighbours_Å": {"C–H": 1.08, "C–O": 1.23, "C–C": 1.35}, "neighbours": {"C1, C4, C5, C7, C9 and C12": "1 H at 1.08 to 1.09 Å and 2 C at 1.35 to 1.46 Å (C–C–C 120 to 127°)", "C2 and C11": "3 H at 1.09 Å and 1 C at 1.51 Å", "C3 and C6": "1 O at 1.23 to 1.35 Å and 2 C at 1.40 to 1.51 Å", "C8": "3 C (2 at 1.41 and 1 at 1.45 Å)", "C10": "2 H at 1.09 and 1.10 Å (109° apart), 1 O at 1.44 Å and 1 C at 1.51 Å (O–C–C 106°)", "H1, H2, H3, H4, H5, H6, H7, H8, H9, H10, H11, H12, H13 and H14": "1 C at 1.08 to 1.10 Å", "O1": "1 C at 1.23 Å", "O2": "2 C at 1.35 and 1.44 Å (119° apart)"}, "lowest_mixture_of_other_formulas": [{"formula": "CH4", "space_group": "I-43m", "share_of_atoms": 0.446, "formation_energy_eV_per_atom": -0.258, "structure_is_from": "the Materials Project"}, {"formula": "C", "share_of_atoms": 0.339}, {"formula": "H2O", "space_group": "R-3", "share_of_atoms": 0.214, "formation_energy_eV_per_atom": -1.067, "structure_is_from": "the Materials Project"}], "energy_above_that_mixture_meV_per_atom": 168}, "measured": ["Measured at an unlisted temperature: a = 5.763 Å, b = 8.222 Å, c = 12.091 Å, α = 105.54°, β = 102.54° and γ = 97.43° (Kamalini et al., IUCrData, 2016; COD 1543171). The relaxed volume is 9.4% smaller. In the measured cell, the relaxed fractional coordinates put every atom but H within 0.16 Å of its measured place, and every H within 0.46 Å. A measured place of H is often rough, above all where it was found with X-rays, which hardly see H and put it too near the atom that it is bonded to."], "notes_on_the_results": {"notes": ["DFT reaches this structure both by itself and after a learned potential has taken the relaxation's first steps. No distortion of lower symmetry was looked for, except any that an order of spins or orbitals brings, so the crystal may be unstable against one.", "Its volume ends 9% smaller than in the measured structure from which it began. The calculation leaves out thermal and zero-point expansion.", "The strongest bonds, judged by their lengths, form separate C₁₂H₁₄O₂ groups, and the shortest contact between those is H–O at 2.23 Å. Between atoms other than H it is C–O at 3.12 Å.", "No moments survive from a start with parallel spins.", "The band gap is indirect, from the zone-boundary point k = (0.5, −0.5, 0) to the zone-boundary point k = (0, 0.5, −0.5). The least direct gap lies at a point near k = (0.01, 0.38, −0.12). Here k is in the reciprocal axes of the conventional cell."]}, "run_times": {"relaxation_and_ground_state": ["The learned potential PET-MAD, first guess at the structure, which DFT may not use (56 atoms): 33 s on 4 vCPUs (AMD EPYC).", "r²SCAN+rVV10 single point, 2 runs (56 atoms, 24 k-points, spin-polarised): 9 to 15 s each on 16 vCPUs (AMD EPYC).", "r²SCAN+rVV10 relaxation, 5 runs (56 atoms): from 8 s (24 k-points, 2 steps) to 33 s (24 k-points, 15 steps) on 16 vCPUs, summing to 96 s.", "r²SCAN+rVV10 single point with band energies, 3 runs (56 atoms, 24 k-points): from 9 s (bands at 15 k-points) to 21 s (bands at 111 k-points) on 16 vCPUs (AMD EPYC), summing to 48 s.", "Together these used 47 vCPU-minutes."]}}